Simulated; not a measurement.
{"material": "amorphous Ge₀.₉Ga₀.₁O₁.₉₅ on monolayer WSe₂", "family": "amorphous insulators on monolayer channels", "design": {"channel": "WSe2", "host": "Ge", "guest": "Ga", "share": 0.1, "nitrogen": 0}, "what": "one periodic stack of amorphous Ge₀.₉Ga₀.₁O₁.₉₅ and monolayer WSe₂, with two interfaces", "formula": "Ga4W12Ge40H8O90Se24", "method": "A stack is periodic, with one perfect trigonal prismatic sheet of 12 formula units between the two faces of a film of the insulator. The film was melted and quenched alone by the learned potential PET-MAD, with every mass set to 25 u, and four hydrogens on each face, which extra anions balance (two H₂O in an oxide). Restraints kept it within 21 Å, the anions apart, and each hydrogen on an anion near its face. That potential, with D3's dispersion, laid the sheet on the film and set the stack's height. Then r²SCAN+rVV10 relaxed its atoms for up to about eight steps at Γ, and r²SCAN at one other k-point lined up the sheet and the film's middle by the potentials at their atoms. The insulator's edges are medians over 6 cells of the glass alone, which PET-MAD quenched and r²SCAN relaxed. They are from PBE0 with 1/ε∞ of exact exchange, in one snapshot of PET-MAD's zero-point and 300 K vibrations. The sheet is cut from the 2H crystal, as r²SCAN+rVV10 relaxes that. Its edges are the free sheet's in HSE06, each moved as spin–orbit coupling moves r²SCAN's. The code is our DFT code, but for the crystal, the spin–orbit shifts and the glass's ε∞, which are VASP's.", "check_against_measurements": {"summary": "This method failed its check, against 20 barriers for holes by photoemission on MoS₂ and WS₂ of one or more layers. A change of insulator was 1.31 eV off (root mean square), where 0.5 was allowed and predicting no change gives 1.28. The values were 1.0 eV off, and the worst, one each of TiO₂ and ZnO, 2.5 eV. Three changes of channel on silica were 0.95 eV off, against 0.57. Six conduction edges by internal photoemission were from 0.4 eV too low to 1.4 eV too high. These figures are from before hydrogen was tethered to the anions in the melt. The channel's gap, which the barrier for electrons subtracts, is unchecked, as are the density, the permittivity and the bonds.", "properties": {}}, "caveats": ["The barriers rest on the dipoles of the film's faces, which the potential and the assumed amount of hydrogen set, and the standard errors leave that out. The potential feels no long-range field, and nothing keeps a film unpolarised. So a stack's barriers are for the film's middle, between faces whose own can differ by 2 eV. An insulator that is grown on a sheet may meet it quite differently, and its screening of the sheet's gap isn't included.", "A stack has a gap if r²SCAN gives it over 0.3 eV at its one k-point. The others are averaged in, and the mean is unsound if they are the majority.", "By our own rule, a cell is partly crystallised if its cations' strongest Bragg peak is over half a perfect crystal's. Glassy ones have 0.15 to 0.4 of it, and some lie between.", "The hybrid's gaps of these glasses can miss those of real films by about 2 eV either way. Silica's is 9.9 eV against a measured 8.9 (Afanas'ev and Stesmans, 2000).", "The quick quench leaves defects in some films, such as molecules of water, or silicon with under four anions."], "this_stack": {"electron_barrier_ev": 0.322, "hole_barrier_ev": 4.542, "r2scan_gap_at_one_k_point_ev": 1.312}, "mean_of_all_stacks": {"electron_barrier_ev": -0.31, "hole_barrier_ev": 5.174, "percent_with_a_gap": 93.75}, "partly_crystallised": false, "strongest_bragg_peak_of_the_cations": 0.187, "closest_pair_across_without_hydrogen": {"atoms": "Se–Ga", "angstrom": 2.7}, "hydrogens_on_no_anion": 0, "quench_ps": 15.0, "structure_from_learned_potential": {"lattice_angstrom": [[11.424, 0.0, 0.0], [-5.712, 9.894, 0.0], [0.0, 0.0, 26.575]], "sites_fractional": [["W", 0.1708, 0.6856, 0.0481], ["Se", 0.8383, 0.3524, 0.9848], ["Se", 0.8366, 0.3507, 0.11], ["W", 0.3379, 0.0178, 0.046], ["Se", 0.0035, 0.6843, 0.9855], ["Se", 0.0037, 0.6858, 0.1104], ["W", 0.1711, 0.1851, 0.0467], ["Se", 0.8364, 0.8506, 0.9846], ["Se", 0.8385, 0.8527, 0.1097], ["W", 0.3374, 0.5187, 0.0484], ["Se", 0.004, 0.1855, 0.9846], ["Se", 0.0045, 0.1844, 0.1095], ["W", 0.5041, 0.8527, 0.0482], ["Se", 0.1718, 0.5198, 0.986], ["Se", 0.17, 0.5183, 0.1107], ["W", 0.5044, 0.3518, 0.0468], ["Se", 0.1702, 0.0178, 0.9839], ["Se", 0.1728, 0.0185, 0.1082], ["W", 0.6711, 0.6849, 0.0479], ["Se", 0.3379, 0.3537, 0.9847], ["Se", 0.3375, 0.3502, 0.1098], ["W", 0.8373, 0.0182, 0.0471], ["Se", 0.5037, 0.6861, 0.9867], ["Se", 0.5048, 0.6857, 0.1109], ["W", 0.6709, 0.185, 0.0469], ["Se", 0.3377, 0.8499, 0.9846], ["Se", 0.3374, 0.8535, 0.1102], ["W", 0.837, 0.518, 0.0478], ["Se", 0.5049, 0.1854, 0.9837], ["Se", 0.5031, 0.1841, 0.1084], ["W", 0.0037, 0.8515, 0.0471], ["Se", 0.6717, 0.5191, 0.9849], ["Se", 0.6698, 0.5171, 0.1101], ["W", 0.0041, 0.352, 0.0476], ["Se", 0.6702, 0.0173, 0.9847], ["Se", 0.6718, 0.0199, 0.1098], ["O", 0.0296, 0.8343, 0.5477], ["O", 0.9169, 0.5098, 0.4232], ["O", 0.5761, 0.7161, 0.7944], ["Ge", 0.1919, 0.5998, 0.8487], ["Ge", 0.4904, 0.8039, 0.8087], ["O", 0.937, 0.2608, 0.5868], ["Ge", 0.4771, 0.9587, 0.6037], ["O", 0.6004, 0.943, 0.8473], ["O", 0.7101, 0.5924, 0.5172], ["Ge", 0.0781, 0.8758, 0.7127], ["O", 0.1818, 0.8184, 0.4715], ["Ge", 0.36, 0.1279, 0.7091], ["O", 0.2934, 0.993, 0.8618], ["O", 0.201, 0.6058, 0.423], ["Ge", 0.1682, 0.2319, 0.3194], ["O", 0.5502, 0.9034, 0.6529], ["O", 0.1502, 0.8549, 0.2814], ["O", 0.6078, 0.4091, 0.8146], ["O", 0.4462, 0.8715, 0.7602], ["O", 0.8134, 0.6558, 0.6156], ["O", 0.5865, 0.4349, 0.2563], ["O", 0.0408, 0.8627, 0.3796], ["Ge", 0.2055, 0.0148, 0.2566], ["O", 0.7284, 0.2078, 0.3995], ["O", 0.434, 0.8021, 0.4543], ["O", 0.7187, 0.6336, 0.3303], ["Ga", 0.4842, 0.663, 0.4771], ["Ge", 0.5855, 0.9347, 0.499], ["Ge", 0.1324, 0.8028, 0.3441], ["O", 0.0941, 0.1235, 0.5834], ["O", 0.4751, 0.8667, 0.5518], ["Ge", 0.146, 0.179, 0.522], ["O", 0.658, 0.3917, 0.4355], ["O", 0.0526, 0.1295, 0.3736], ["O", 0.0321, 0.7068, 0.7207], ["O", 0.1166, 0.6848, 0.8763], ["Ge", 0.0303, 0.2764, 0.8403], ["O", 0.1308, 0.0495, 0.4825], ["O", 0.0593, 0.6267, 0.3376], ["Ge", 0.3674, 0.455, 0.5677], ["O", 0.0015, 0.3075, 0.7781], ["O", 0.0161, 0.357, 0.3813], ["O", 0.257, 0.3964, 0.6189], ["O", 0.9938, 0.4617, 0.698], ["O", 0.0285, 0.225, 0.4899], ["O", 0.8359, 0.3199, 0.4972], ["O", 0.3641, 0.2089, 0.7648], ["Ge", 0.6852, 0.2123, 0.3369], ["Ge", 0.2827, 0.7818, 0.433], ["O", 0.4921, 0.379, 0.36], ["Ga", 0.1321, 0.8451, 0.86], ["O", 0.2777, 0.3987, 0.3313], ["Ge", 0.8758, 0.2083, 0.5261], ["Ge", 0.6528, 0.7379, 0.3498], ["O", 0.5701, 0.1302, 0.5853], ["O", 0.0469, 0.2108, 0.6755], ["Ga", 0.3711, 0.8565, 0.6986], ["Ge", 0.5964, 0.448, 0.4833], ["O", 0.7386, 0.3856, 0.3271], ["Ge", 0.4982, 0.1412, 0.5278], ["O", 0.2872, 0.8609, 0.3751], ["Ge", 0.4509, 0.3727, 0.7873], ["O", 0.0417, 0.8941, 0.6507], ["O", 0.3518, 0.0587, 0.2223], ["O", 0.3691, 0.6986, 0.8548], ["O", 0.3516, 0.39, 0.8325], ["O", 0.2931, 0.181, 0.6612], ["O", 0.5345, 0.3072, 0.5232], ["Ge", 0.178, 0.226, 0.6369], ["O", 0.6269, 0.8232, 0.2994], ["Ge", 0.6217, 0.6512, 0.743], ["O", 0.5425, 0.5912, 0.8892], ["O", 0.8082, 0.9997, 0.2241], ["Ge", 0.095, 0.6289, 0.6766], ["O", 0.6411, 0.8203, 0.4816], ["O", 0.7524, 0.044, 0.526], ["O", 0.2396, 0.1304, 0.3057], ["Ge", 0.7848, 0.3503, 0.4387], ["O", 0.6615, 0.7519, 0.6912], ["O", 0.7767, 0.1903, 0.6754], ["Ge", 0.9879, 0.9965, 0.8095], ["O", 0.0865, 0.1582, 0.8377], ["O", 0.5213, 0.4854, 0.5947], ["O", 0.0539, 0.2106, 0.2712], ["O", 0.7672, 0.6919, 0.2218], ["O", 0.1239, 0.4316, 0.8727], ["O", 0.2602, 0.6763, 0.6871], ["O", 0.2555, 0.9541, 0.7248], ["O", 0.7027, 0.1582, 0.7785], ["O", 0.7592, 0.1255, 0.3069], ["Ge", 0.7501, 0.0703, 0.8201], ["O", 0.7049, 0.3742, 0.7203], ["Ge", 0.9874, 0.7616, 0.6067], ["O", 0.0324, 0.9725, 0.7489], ["O", 0.6483, 0.7626, 0.5855], ["Ge", 0.9664, 0.044, 0.2487], ["Ge", 0.6704, 0.8521, 0.6408], ["O", 0.9938, 0.8738, 0.8479], ["Ge", 0.0058, 0.4586, 0.7631], ["O", 0.3073, 0.3142, 0.5265], ["Ge", 0.6322, 0.4559, 0.3207], ["O", 0.5465, 0.9696, 0.2359], ["O", 0.3756, 0.5832, 0.5313], ["O", 0.828, 0.9939, 0.635], ["Ga", 0.0881, 0.281, 0.4209], ["O", 0.3351, 0.9176, 0.6384], ["O", 0.4886, 0.6345, 0.3743], ["O", 0.267, 0.3573, 0.428], ["O", 0.49, 0.4836, 0.7353], ["O", 0.0845, 0.018, 0.2151], ["Ge", 0.6771, 0.2089, 0.7194], ["O", 0.0542, 0.6546, 0.6161], ["Ge", 0.1718, 0.9329, 0.511], ["Ge", 0.5101, 0.1003, 0.2472], ["O", 0.7668, 0.6404, 0.7586], ["Ge", 0.0515, 0.5238, 0.3885], ["O", 0.5484, 0.0685, 0.48], ["O", 0.1635, 0.5875, 0.7842], ["O", 0.3239, 0.0373, 0.5419], ["O", 0.787, 0.8655, 0.3868], ["O", 0.5178, 0.1265, 0.3131], ["O", 0.5078, 0.5165, 0.4506], ["Ge", 0.7467, 0.4806, 0.773], ["O", 0.5073, 0.1166, 0.6998], ["Ge", 0.4001, 0.4519, 0.3857], ["O", 0.8296, 0.9822, 0.7967], ["Ge", 0.9526, 0.9444, 0.3636], ["O", 0.8891, 0.4843, 0.7987], ["Ge", 0.8953, 0.1666, 0.6436], ["O", 0.9296, 0.929, 0.2983], ["O", 0.6358, 0.2437, 0.217], ["Ge", 0.6825, 0.9784, 0.2696], ["Ge", 0.6762, 0.626, 0.5785], ["O", 0.8627, 0.1858, 0.8651], ["H", 0.7368, 0.7553, 0.215], ["H", 0.6385, 0.5234, 0.2397], ["H", 0.8122, 0.7207, 0.254], ["H", 0.6266, 0.3216, 0.2273], ["H", 0.4135, 0.4549, 0.8575], ["H", 0.3666, 0.9743, 0.8594], ["H", 0.6098, 0.6275, 0.863], ["H", 0.494, 0.64, 0.8849]]}, "structure_after_r2scan": {"lattice_angstrom": [[11.424, 0.0, 0.0], [-5.712, 9.894, 0.0], [0.0, 0.0, 26.575]], "sites_fractional": [["W", 0.2213, 0.7794, 0.0398], ["Se", 0.8861, 0.4436, 0.9766], ["Se", 0.8855, 0.4463, 0.103], ["W", 0.3855, 0.1119, 0.0401], ["Se", 0.0544, 0.7831, 0.9775], ["Se", 0.0526, 0.779, 0.1018], ["W", 0.2185, 0.2776, 0.0412], ["Se", 0.8851, 0.9467, 0.9772], ["Se", 0.8862, 0.945, 0.1034], ["W", 0.3864, 0.6119, 0.0411], ["Se", 0.0511, 0.2765, 0.9786], ["Se", 0.0514, 0.2783, 0.1038], ["W", 0.553, 0.9461, 0.0413], ["Se", 0.2207, 0.6109, 0.9781], ["Se", 0.2191, 0.6127, 0.1033], ["W", 0.5523, 0.4453, 0.0397], ["Se", 0.2201, 0.1143, 0.9771], ["Se", 0.2199, 0.1117, 0.1036], ["W", 0.7201, 0.7786, 0.0402], ["Se", 0.3827, 0.4434, 0.9784], ["Se", 0.3868, 0.445, 0.1036], ["W", 0.8842, 0.1111, 0.041], ["Se", 0.5528, 0.7801, 0.9784], ["Se", 0.554, 0.7787, 0.1039], ["W", 0.7193, 0.279, 0.0402], ["Se", 0.3887, 0.9463, 0.9774], ["Se", 0.3854, 0.9455, 0.1034], ["W", 0.8855, 0.6108, 0.0391], ["Se", 0.5523, 0.2784, 0.9769], ["Se", 0.5522, 0.2793, 0.1026], ["W", 0.0532, 0.9486, 0.0401], ["Se", 0.719, 0.6118, 0.9768], ["Se", 0.72, 0.6107, 0.1022], ["W", 0.0521, 0.4452, 0.0404], ["Se", 0.7181, 0.1111, 0.9779], ["Se", 0.7189, 0.1134, 0.104], ["O", 0.0224, 0.8157, 0.5523], ["O", 0.9009, 0.4791, 0.4234], ["O", 0.5677, 0.7086, 0.7933], ["Ge", 0.1798, 0.586, 0.8518], ["Ge", 0.4797, 0.7939, 0.8095], ["O", 0.9245, 0.2308, 0.5877], ["Ge", 0.4695, 0.9334, 0.6052], ["O", 0.5925, 0.9318, 0.8476], ["O", 0.6997, 0.5695, 0.5177], ["Ge", 0.0647, 0.8537, 0.7182], ["O", 0.1692, 0.7906, 0.4755], ["Ge", 0.3487, 0.111, 0.7121], ["O", 0.254, 0.9643, 0.8641], ["O", 0.1859, 0.5793, 0.4265], ["Ge", 0.1548, 0.2004, 0.3198], ["O", 0.5443, 0.8814, 0.6536], ["O", 0.1442, 0.8279, 0.2829], ["O", 0.5994, 0.3802, 0.8159], ["O", 0.4421, 0.865, 0.7601], ["O", 0.8026, 0.6318, 0.6166], ["O", 0.5703, 0.4033, 0.2571], ["O", 0.0268, 0.833, 0.3804], ["Ge", 0.1934, 0.9853, 0.2565], ["O", 0.7129, 0.1771, 0.3993], ["O", 0.4226, 0.7769, 0.455], ["O", 0.7021, 0.6043, 0.3313], ["Ga", 0.4748, 0.6361, 0.4754], ["Ge", 0.5719, 0.9061, 0.5002], ["Ge", 0.1215, 0.7758, 0.3454], ["O", 0.0856, 0.1004, 0.5858], ["O", 0.46, 0.8399, 0.5524], ["Ge", 0.1359, 0.1533, 0.5241], ["O", 0.6432, 0.3594, 0.4378], ["O", 0.0386, 0.0991, 0.3745], ["O", 0.0196, 0.6847, 0.7246], ["O", 0.092, 0.6558, 0.8798], ["Ge", 0.0249, 0.2603, 0.8444], ["O", 0.1213, 0.0238, 0.4849], ["O", 0.0501, 0.5997, 0.3395], ["Ge", 0.3572, 0.4329, 0.5677], ["O", 0.9993, 0.2895, 0.7812], ["O", 0.0049, 0.3294, 0.3835], ["O", 0.2461, 0.3764, 0.6188], ["O", 0.9855, 0.4397, 0.7012], ["O", 0.0151, 0.1936, 0.4912], ["O", 0.8266, 0.2903, 0.4968], ["O", 0.348, 0.1869, 0.7682], ["Ge", 0.6711, 0.1834, 0.3364], ["Ge", 0.2693, 0.7555, 0.4358], ["O", 0.4798, 0.3494, 0.3614], ["Ga", 0.096, 0.8168, 0.8771], ["O", 0.2644, 0.367, 0.3328], ["Ge", 0.8626, 0.1778, 0.5273], ["Ge", 0.6376, 0.709, 0.3511], ["O", 0.5637, 0.1047, 0.5863], ["O", 0.0369, 0.1947, 0.677], ["Ga", 0.3546, 0.8409, 0.7013], ["Ge", 0.5869, 0.4215, 0.4855], ["O", 0.7253, 0.3574, 0.3283], ["Ge", 0.4907, 0.117, 0.5295], ["O", 0.274, 0.8354, 0.3784], ["Ge", 0.4406, 0.3487, 0.7931], ["O", 0.0247, 0.8704, 0.6561], ["O", 0.3399, 0.033, 0.2222], ["O", 0.3581, 0.6899, 0.8552], ["O", 0.3496, 0.3643, 0.842], ["O", 0.2834, 0.1648, 0.6636], ["O", 0.5286, 0.284, 0.5269], ["Ge", 0.1674, 0.2074, 0.6387], ["O", 0.609, 0.7952, 0.302], ["Ge", 0.6059, 0.6283, 0.7455], ["O", 0.5364, 0.5931, 0.8889], ["O", 0.7934, 0.9676, 0.2251], ["Ge", 0.0835, 0.6076, 0.6808], ["O", 0.6302, 0.7943, 0.4815], ["O", 0.7377, 0.0141, 0.5286], ["O", 0.2252, 0.0984, 0.3067], ["Ge", 0.7705, 0.3186, 0.4389], ["O", 0.6344, 0.7058, 0.6877], ["O", 0.7617, 0.1725, 0.6729], ["Ge", 0.9747, 0.9757, 0.816], ["O", 0.0768, 0.1388, 0.8429], ["O", 0.5118, 0.4666, 0.5946], ["O", 0.0405, 0.1784, 0.2718], ["O", 0.7397, 0.6605, 0.2222], ["O", 0.1208, 0.4179, 0.8751], ["O", 0.2503, 0.66, 0.6904], ["O", 0.245, 0.9347, 0.7249], ["O", 0.7004, 0.146, 0.7775], ["O", 0.7464, 0.0972, 0.3071], ["Ge", 0.7439, 0.0578, 0.8211], ["O", 0.696, 0.3583, 0.7197], ["Ge", 0.977, 0.7413, 0.6111], ["O", 0.0273, 0.9526, 0.7561], ["O", 0.6487, 0.7485, 0.5851], ["Ge", 0.9525, 0.0117, 0.2487], ["Ge", 0.6614, 0.8268, 0.6428], ["O", 0.9624, 0.8479, 0.8554], ["Ge", 0.9978, 0.4375, 0.7666], ["O", 0.2972, 0.2895, 0.5276], ["Ge", 0.6181, 0.4267, 0.3208], ["O", 0.532, 0.9385, 0.2367], ["O", 0.3662, 0.5593, 0.53], ["O", 0.8206, 0.9691, 0.6436], ["Ga", 0.0747, 0.2493, 0.4219], ["O", 0.3277, 0.8973, 0.6389], ["O", 0.4743, 0.6053, 0.3776], ["O", 0.2536, 0.3262, 0.4294], ["O", 0.473, 0.4605, 0.7418], ["O", 0.0696, 0.9834, 0.2155], ["Ge", 0.6673, 0.1927, 0.7193], ["O", 0.0442, 0.635, 0.6202], ["Ge", 0.1625, 0.9085, 0.5142], ["Ge", 0.4977, 0.0713, 0.2462], ["O", 0.752, 0.6188, 0.7612], ["Ge", 0.0392, 0.496, 0.3904], ["O", 0.5394, 0.0439, 0.4812], ["O", 0.1532, 0.5712, 0.7868], ["O", 0.3162, 0.0159, 0.5431], ["O", 0.7728, 0.8356, 0.388], ["O", 0.5044, 0.0988, 0.3125], ["O", 0.4956, 0.4856, 0.452], ["Ge", 0.7366, 0.4595, 0.7741], ["O", 0.4957, 0.1011, 0.7011], ["Ge", 0.387, 0.4205, 0.3871], ["O", 0.823, 0.9698, 0.7977], ["Ge", 0.9379, 0.914, 0.3641], ["O", 0.8766, 0.4597, 0.8002], ["Ge", 0.8822, 0.1427, 0.6461], ["O", 0.9139, 0.8974, 0.2991], ["O", 0.6264, 0.2124, 0.2164], ["Ge", 0.6686, 0.949, 0.2701], ["Ge", 0.6681, 0.6064, 0.579], ["O", 0.8543, 0.1729, 0.8665], ["H", 0.7185, 0.7224, 0.2052], ["H", 0.6181, 0.4919, 0.24], ["H", 0.78, 0.7036, 0.2539], ["H", 0.6162, 0.291, 0.2241], ["H", 0.4143, 0.4404, 0.863], ["H", 0.3318, 0.9552, 0.871], ["H", 0.6075, 0.6471, 0.8651], ["H", 0.4749, 0.6284, 0.8857]]}, "definitions": "The barrier for holes is the channel's valence edge less the insulator's, and that for electrons is the insulator's conduction edge less the channel's. By our own rule, the glass's valence edge passes over one filled level for every 20 anions, which in oxides usually puts it 0.2 to 0.7 eV under the highest, and with nitrogen can put it further. Its conduction edge passes over up to as many empty levels that are spread over fewer than ten atoms.", "run_times": ["r²SCAN and HSE06 on the channel in our DFT code, 2 runs (3 to 12 atoms): 24 to 45 s each on 16 vCPUs (AMD EPYC, Intel Xeon).", "melt, quench and vibrations of the glass with PET-MAD, 6 runs (115 atoms): 2,161 to 2,364 s each on 4 vCPUs (AMD EPYC).", "r²SCAN relaxation of the glass in our DFT code, 6 runs (115 atoms): 174 to 769 s each on 16 vCPUs (AMD EPYC, Intel Xeon).", "levels of the glass in our DFT code, once with HSE06 and twice with dielectric-dependent PBE0, 6 runs (115 atoms): 509 to 985 s each on 16 vCPUs (AMD EPYC, Intel Xeon).", "melt and quench of the film with PET-MAD, 16 runs (142 atoms): 1,406 to 2,376 s each on 4 vCPUs (AMD EPYC, Intel Xeon).", "relaxation of the sheet on the film with PET-MAD and D3, 16 runs (178 atoms): 425 to 786 s each on 4 vCPUs (AMD EPYC).", "r²SCAN+rVV10 relaxation of the stack in our DFT code, 16 runs (178 atoms): 83 to 462 s each on 16 vCPUs (AMD EPYC, Intel Xeon)."]}